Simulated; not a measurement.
{"formula": "Li3Tb2YSe6", "space_group": "C2/m", "property": "effective masses", "method": {"name": "r²SCAN without spin–orbit coupling or phonons, as the bare bands' conductivity masses, averaged over each edge's carriers at 300 K", "program": "Our DFT code and BoltzTraP2 26.3.1", "known_error": "We have no test with 4f electrons in the core, and in our tests against HSE06 with spin–orbit coupling, r²SCAN's mean masses were 8% off for the electrons of 12 semiconductors and 13% off for the holes of nine, which were mostly too light."}, "notes": ["A carrier's mass is the harmonic mean over directions.", "The distance to the next band is the least at one k-point, among the states within 0.1 eV of the edge.", "Real 4f levels, which are left out, can lie within the gap, and then take the place of a band edge.", "Coordinates of k are in the reciprocal axes of the conventional cell.", "The remaining notes are on the crystal's structure and ground state.", "Tb is calculated as trivalent, with its 4f electrons held in the core, so their moment and levels are left out. Its PAW file is pslibrary's, regenerated with an added f projector that was set by agreement with VASP.", "The gap in r²SCAN is typically 20 to 30% too narrow, by our tests."], "values": {"electron_mass_mₑ": 0.45, "electron_masses_by_direction_mₑ": {"along b": 0.42, "along a": 0.42, "normal to the ab plane": 0.54}, "electron_density_of_states_mass_mₑ": 1.2, "effective_density_of_conduction_states_at_300_K_per_cm3": 3.1e+19, "conduction_bottom_at": "zone-boundary point k = (0, 1, 0)", "distance_to_the_next_conduction_band_eV": 0.55, "hole_mass_mₑ": 0.77, "hole_masses_by_direction_mₑ": {"normal to the ab plane": 0.35, "along a": 1.9, "along b": 1.9}, "hole_density_of_states_mass_mₑ": 2.1, "effective_density_of_valence_states_at_300_K_per_cm3": 7.5e+19, "valence_top_at": "Γ", "distance_to_the_next_valence_band_eV": 0.05}, "structure": {"cell": {"a": 7.051, "b": 12.211, "c": 6.906, "beta": 109.9}, "sites": [["Li", "2a", 0, 0, 0], ["Li", "4g", 0, 0.3337, 0], ["Tb", "4h", 0, 0.1667, 0.5], ["Y", "2d", 0, 0.5, 0.5], ["Se", "4i", 0.2513, 0, 0.7519], ["Se", "8j", 0.2496, 0.1663, 0.2479]], "relaxed_in": "r²SCAN", "starting_structure": "a calculated one from the Alexandria database"}, "ground_state": {"method": "r²SCAN", "program": "our DFT code", "energy_above_hull_meV_per_atom": 0, "magnetic_order_without_4f_moments": "none"}, "run_times": {"this_property": ["Our DFT code, r²SCAN single point with band energies, 6 runs (12 atoms, 36 k-points): from 10 s (bands at 320 k-points) to 37 s (bands at 295 k-points) on 16 vCPUs, summing to 2.0 min.", "Our DFT code, r²SCAN single point with band energies (12 atoms, 36 k-points, bands at 1 k-point): 14 s on 4 vCPUs (Intel Xeon).", "BoltzTraP2, band interpolation and Boltzmann transport (12 atoms, 5 bands, 708 irreducible k-points): 36 s on 4 vCPUs (Intel Xeon).", "Together these used 36 vCPU-minutes."]}}